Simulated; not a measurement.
{"material": "amorphous Al₆₇Hf₃₃ oxide", "nominal_atomic_percent": {"Al": 25.14, "Hf": 12.38, "O": 62.48}, "how_its_cells_were_made": "The learned potential PET-MAD-S 1.6 cooled 6 melts of about 100 atoms (starting temperature 3900 to 4400 K) at 87 to 97 K/ps, with its pressure corrected to DFT's, to 45% of their starting temperature, and then to 300 K in a few ps. VASP, in r²SCAN+rVV10 without spin, then relaxed each glass's atoms and volume at 0 K. Springs kept the hot anions from pairing. So fast a quench leaves more disorder than a real glass has, and the composition may really crystallise or unmix.", "cell": "Number 5 of 6. One cell's values scatter about the glass's.", "atoms_in_the_cell": {"Al": 24, "Hf": 12, "O": 60}, "structure": {"method": "A learned potential's quench, last relaxed in r²SCAN+rVV10 by our DFT code.", "cubic_cell_side_angstrom": 10.385, "positions_angstrom": {"Al": [[0.73, 9.33, 0.82], [6.67, 1.13, 7.94], [7.98, 6.61, 0.92], [1.63, 4.69, 2.02], [5.64, 2.27, 0.35], [2.0, 5.92, 6.15], [3.89, 7.83, 4.57], [7.0, 2.02, 3.03], [8.13, 8.8, 7.93], [4.92, 6.34, 7.13], [6.25, 8.77, 5.6], [3.9, 9.58, 0.7], [5.96, 4.77, 1.27], [3.04, 8.1, 9.0], [10.09, 2.8, 1.53], [5.65, 7.7, 9.97], [8.81, 8.64, 3.34], [1.69, 9.48, 6.64], [0.37, 3.49, 6.25], [4.1, 3.78, 7.05], [2.41, 2.92, 4.57], [1.07, 7.65, 3.66], [3.55, 6.74, 1.74], [1.52, 3.52, 9.26]], "Hf": [[8.24, 4.04, 9.25], [10.05, 1.15, 8.7], [7.29, 4.04, 6.21], [3.34, 1.26, 8.62], [0.58, 0.47, 4.02], [5.7, 9.7, 2.88], [7.69, 9.96, 0.26], [4.55, 0.99, 5.54], [9.0, 6.58, 6.16], [8.6, 4.46, 3.56], [2.72, 1.73, 1.81], [0.29, 6.67, 8.97]], "O": [[5.92, 2.99, 1.94], [7.53, 5.35, 2.13], [9.59, 7.9, 7.77], [4.21, 7.95, 2.85], [0.39, 0.03, 7.33], [9.76, 7.22, 4.25], [6.39, 1.01, 9.76], [7.73, 2.63, 7.73], [1.42, 3.41, 0.71], [5.73, 9.04, 0.81], [5.12, 7.29, 5.7], [6.46, 3.79, 10.08], [10.32, 4.43, 2.47], [1.25, 8.13, 9.95], [7.14, 3.18, 4.44], [5.05, 1.99, 7.51], [6.15, 10.32, 6.61], [4.43, 0.51, 1.8], [9.13, 5.85, 10.15], [3.42, 5.48, 6.98], [7.25, 0.46, 1.99], [3.03, 0.29, 6.78], [8.63, 2.66, 2.59], [1.56, 5.28, 9.35], [9.76, 10.21, 0.04], [5.89, 1.02, 4.02], [0.09, 3.17, 7.99], [3.91, 2.19, 0.02], [9.35, 4.21, 5.51], [6.37, 6.3, 0.26], [2.57, 3.53, 2.93], [0.37, 8.84, 2.5], [7.06, 8.63, 3.97], [2.85, 1.22, 3.89], [2.82, 3.19, 8.08], [3.95, 2.97, 5.48], [4.74, 7.41, 8.48], [1.86, 6.45, 2.26], [9.3, 2.67, 10.28], [0.66, 1.46, 2.23], [8.26, 5.29, 7.64], [0.44, 5.97, 6.94], [2.26, 10.13, 1.14], [2.19, 7.98, 7.47], [2.38, 6.93, 4.75], [4.61, 9.44, 4.75], [3.73, 7.73, 0.3], [4.31, 5.23, 1.59], [8.2, 0.12, 8.36], [5.66, 4.71, 7.17], [0.79, 2.07, 5.23], [1.69, 4.33, 5.44], [7.53, 5.7, 5.04], [9.18, 10.19, 4.12], [1.5, 1.51, 9.42], [7.51, 8.0, 6.53], [3.7, 9.77, 9.31], [7.25, 8.36, 9.38], [8.33, 8.21, 1.59], [1.43, 9.2, 4.89]]}}, "density": {"method": "The volume that VASP's r²SCAN+rVV10 gave after the learned potential's quench.", "known_error": "It was 4% from the measured density (root mean square) in 45 oxide glasses and dense films.", "g_per_cm3": 5.56}, "thermal_conductivity": {"method": "Calculated by the harmonic theory of Allen and Feldman, in r²SCAN+rVV10 without spin, by our plane-wave PAW DFT code. That relaxed the cell's atoms again at its volume, to 0.003 eV/Å, and found its force constants by perturbation theory, at 500 eV and Γ. They were interpolated to 4×4×4 wavevectors, with the long-ranged forces of the Born charges. A mode's diffusivity sums its couplings to the others by the heat flux, and we gave that sum's delta function a Gaussian's standard deviation of 1.4 meV, which is four spacings of the lower half of the modes. The modes have Bose–Einstein statistics, and the structure is frozen at every temperature. Anharmonicity, the long free paths of sound waves, any electrons' heat and a film's interfaces are left out.", "known_error": "It usually reads low, and it failed its check on films. For about 55 bulk oxide glasses at room temperature, it gave a median 0.8 of the measured value, and 0.65 to 1.1 for eight in ten. About a quarter of those were measured as diffusivities, which we multiplied by our own heat capacities. For 19 oxide and nitride films the median was 0.8 too, but that range was 0.5 to 1.6, and it predicted the changes between one laboratory's films no better than assuming none. In–Zn and In–Ga–Zn oxides read 0.45 to 0.75, and no oxide of Hf or Zr could be checked. Other temperatures are nearly unchecked, and the cold values can be much lower still, as Si₃N₄'s was at 100 K.", "at_300_k_w_per_m_k": 0.928, "along_x_y_and_z_at_300_k_w_per_m_k": [0.886, 0.902, 0.996], "by_temperature_w_per_m_k": {"100 K": 0.369, "150 K": 0.563, "200 K": 0.719, "250 K": 0.839, "300 K": 0.928, "400 K": 1.05, "500 K": 1.11, "600 K": 1.16}}, "dielectric_response": {"method": "Perturbation theory in r²SCAN+rVV10 by our DFT code, on a shifted 2×2×2 mesh, with the ions' part from the harmonic modes at Γ. One soft mode can dominate that part in a cell.", "known_error": "These weren't themselves checked against measurements. In 356 oxide cells both constants were a median 2% above those of a method in VASP, whose static constant erred by about 25% against measured oxides. That one was 1.6 to 1.8 times too high for five of nine films with much La or Zr, and only 0.4 to 0.6 of the four highest measured constants, those of Nb₂O₅, SrTa₂O₆, LaLuO₃ and a bismuth borate.", "electronic_dielectric_constant": 3.3, "static_dielectric_constant": 13.1, "mean_born_charges_e": {"Al": 2.89, "Hf": 4.54, "O": -2.06}}, "run_times": ["r²SCAN+rVV10 relaxation, perturbation theory with a field and Allen–Feldman sums in our DFT code (96 atoms): 393 s on 16 vCPUs (AMD EPYC)."]}